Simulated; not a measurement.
{"molecule": "NbF5(AsH3)", "what": "The cross section and rate for the ionisation of (arsine)pentafluoroniobium by electrons, with its polarisability, in the gas", "formula": "H3AsF5Nb", "ligands": {"AsH3": "arsine"}, "about": "Each species is calculated as one molecule in vacuum, in its lowest form found. Molecules are chosen to fill series, and some have never been made.", "series": ["The ions of NbF5L (L neutral), in the gas"], "method": {"structure": "The lowest form found of the neutral, a singlet, from starts that the learned potential OrbMol-v2 proposed. It was relaxed in ωB97X-D3(BJ), in PySCF.", "cross_section": "The binary-encounter-Bethe (BEB) model of Kim and Rudd (Phys. Rev. A 50, 3954), a formula with no fitted constant, on the binding and kinetic energies of Hartree–Fock orbitals from PySCF 2.15.1. Those are in def2-TZVP. The level with the largest share (94%) of the orbital that ωB97X-D3(BJ)'s ion lacks is moved to ωB97M-V's vertical ionisation energy, as is any that lies above that, and the others keep Hartree–Fock's energies, which are often too deep. The rates depend strongly on those levels, so they're rougher than the peak. It's the total over all the ions that a collision gives, but leaves out excitation followed by autoionisation. Orbitals of like energies are listed together. Atoms beyond Ne have that basis uncontracted, and SBKJC core potentials, after Huo and Kim (Chem. Phys. Lett. 319, 576). Ionisation from those cores is left out.", "on_G₀W₀'s_levels": "The same sum, on ωB97X-D3(BJ)'s orbitals in that basis, with their binding energies from PySCF's G₀W₀ (density-fitted, by analytic continuation), and with no level moved. Each estimates a band of the photoelectron spectrum, without spin–orbit coupling, though beyond about 20 eV a real band often breaks up into satellites. Levels that DFT puts deeper than 40 eV only keep DFT's energies, and are marked so. A level's make-up is Löwdin's, in the free atoms' orbitals.", "dipole_and_polarisability": "ωB97M-V without its VV10 term, in PySCF, with all electrons in x2c-TZVPPall and diffuse functions. The polarisability is the electronic part alone, from the dipole in small static fields."}, "checks_against_measurements": ["On 1 measured peak cross section of a transition metal's compound, BEB on Hartree–Fock's levels is off by 0.30 Å² (2.0%), but that is too few to judge. BEB on G₀W₀'s levels is off by 9.7%.", "The rates, and the cross sections away from the peak, aren't checked.", "On 23 measured first photoelectron bands of transition metals' compounds (mostly closed shells), G₀W₀ is off by a mean of 0.25 eV (2.6%) and at most 0.7 eV, which passes the limit of 5% that was set beforehand. Their deeper levels aren't checked.", "On 16 measured polarisabilities (of hydrides, halides, three metallocenes and OsO4), ωB97M-V is off by a mean of 0.31 Å³ (3.6%), which passes the limit of 6% that was set beforehand, as do its trends. It had no case like this one, so this counts as unchecked."], "vertical_ionisation_energy_eV": {"ωB97M-V": 11.55, "PBE0-D3(BJ)": 11.43, "r²SCAN-D4": 11.23, "B2GP-PLYP-D3(BJ)": 11.53, "CCSD(T)": 11.61}, "Hartree–Fock_orbitals_[binding_eV,kinetic_eV,electrons]": [[12.4, 24.2, 2, "moved to the ionisation energy"], [15.2, 16.7, 4], [16.8, 89.7, 2], [17.5, 85.8, 10], [18.0, 80.4, 6], [19.3, 76.2, 6], [19.7, 70.9, 2], [20.3, 78.2, 4], [24.7, 10.4, 2], [41.6, 106.7, 4], [42.9, 104.8, 6], [52.2, 48.5, 6], [81.3, 31.4, 2], [715.7, 1013.4, 10]], "BEB_cross_section_Å²": {"12 eV": 0.0481, "15 eV": 0.378, "20 eV": 1.86, "30 eV": 5.74, "50 eV": 9.65, "70 eV": 11.2, "100 eV": 11.8, "200 eV": 10.5, "500 eV": 6.81, "1000 eV": 4.3}, "its_peak": {"eV": 104, "Å²": 11.8}, "BEB_rate_coefficient_for_Maxwellian_electrons_m³_per_s": {"kT = 2 eV": {"value": 6.6e-17, "with_the_methods'_highest_and_lowest_ionisation_energies": [6.4e-17, 7.6e-17]}, "kT = 3 eV": {"value": 7.8e-16, "with_the_methods'_highest_and_lowest_ionisation_energies": [7.7e-16, 8.5e-16]}, "kT = 5 eV": {"value": 7.5e-15, "with_the_methods'_highest_and_lowest_ionisation_energies": [7.4e-15, 7.8e-15]}, "kT = 10 eV": {"value": 5.4e-14, "with_the_methods'_highest_and_lowest_ionisation_energies": [5.4e-14, 5.5e-14]}}, "on_G₀W₀'s_levels": {"G₀W₀_levels_[binding_eV,kinetic_eV,electrons,make-up]": [[11.7, 30.0, 2, "57% As 4p"], [14.2, 92.4, 2, "100% F 2p"], [14.5, 29.7, 4, "44% H 1s, 34% As 4p"], [14.8, 87.8, 6, "98% F 2p"], [15.1, 79.3, 4, "87% F 2p"], [15.4, 78.6, 6, "91% F 2p"], [16.3, 82.0, 2, "92% F 2p"], [16.8, 69.9, 6, "76% F 2p, 22% Nb 4d"], [17.4, 78.2, 4, "76% F 2p"], [22.3, 10.3, 2, "62% As 4s, 33% H 1s"], [35.4, 109.7, 4, "93% F 2s"], [36.4, 106.3, 6, "86% F 2s"], [46.0, 46.7, 6, "92% Nb 4p", "DFT's"], [71.0, 31.3, 2, "97% Nb 4s", "DFT's"], [674.0, 1012.9, 10, "100% F 1s", "DFT's"]], "BEB_cross_section_Å²": {"12 eV": 0.0277, "15 eV": 0.413, "20 eV": 3.01, "30 eV": 7.56, "50 eV": 12.0, "70 eV": 13.7, "100 eV": 14.2, "200 eV": 12.5, "500 eV": 8.02, "1000 eV": 5.04}, "its_peak": {"eV": 99, "Å²": 14.2}, "BEB_rate_coefficient_for_Maxwellian_electrons_m³_per_s": {"kT = 2 eV": 8.4e-17, "kT = 3 eV": 1.1e-15, "kT = 5 eV": 1e-14, "kT = 10 eV": 7.2e-14}, "agreement": "Its first level, at 11.70 eV, is 1% above ωB97M-V's vertical ionisation energy. Its peak is 21% above that on Hartree–Fock's levels, and its rate at kT = 3 eV is 40% above theirs."}, "in_ωB97M-V": {"dipole_moment_D": 3.73, "mean_polarisability_Å³": 11.1}, "atoms_in_ωB97X-D3(BJ)_Å": "Nb 0.000 0.000 0.000; F 1.670 -0.569 -0.629; F -0.617 -1.756 -0.212; F -1.785 0.568 -0.008; F 0.331 0.007 1.809; F 0.497 1.749 -0.440; As -0.520 -0.059 -2.781; H 0.181 -1.094 -3.609; H -1.926 -0.313 -3.234; H -0.222 1.149 -3.620", "run_times": ["ωB97X-D3(BJ) relaxations of a neutral species, with its vibrations, and its single points in four functionals and with spin–orbit coupling, and its ions at that structure, its Hartree–Fock orbitals and its dipole in small fields, in PySCF (10 atoms): 1,421 s on 8 vCPUs (AMD EPYC).", "ωB97X-D3(BJ) single points of a neutral and its cation, with the neutral's Hartree–Fock orbitals and G0W0 levels, in PySCF (10 atoms): 142 s on 8 vCPUs (AMD EPYC)."]}